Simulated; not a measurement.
{"formula": "Pd2ZnAl8", "space_group": "C2/m", "property": "electric field gradients and quadrupole couplings", "method": {"name": "r²SCAN", "program": "our DFT code", "known_error": "In our tests on 74 crystals, 83 quadrupole couplings of various elements lay typically 10% from the measured ones, and within 25% four times in five, though small ones can be far off."}, "notes": ["The gradients are for atoms at rest. Vzz is the tensor's principal value of largest size. A coupling is the size of eQVzz/h, for the isotope's tabulated quadrupole moment Q (Stone, IAEA, INDC(NDS)-0833, 2021). A site's number counts its element's sites in the structure's order.", "The gradient at Pd is what is left of large parts that cancel. In our repeats of gradients over 0.3 × 10²¹ V/m² that passed our other checks, our DFT code's and VASP's sizes differed by over a quarter at 3 of 36 sites of Pd and 12 of 55 of Pt."], "caution": "Some of these results are doubtful; see the notes after them.", "values": {"sites": {"Pd": {"Vzz_1e21_V_per_m2": -3.14, "asymmetry": 0.29, "isotope": "105Pd", "quadrupole_coupling_size_MHz": 50.0, "highest_NQR_line_MHz": 14.8}, "Zn": {"Vzz_1e21_V_per_m2": -2.8, "asymmetry": 0.28, "isotope": "67Zn", "quadrupole_coupling_size_MHz": 8.26, "highest_NQR_line_MHz": 2.44}, "Al1": {"Vzz_1e21_V_per_m2": 1.08, "asymmetry": 0.19, "Vzz_axis": "along c", "isotope": "27Al", "quadrupole_coupling_size_MHz": 3.82, "highest_NQR_line_MHz": 1.14}, "Al2": {"Vzz_1e21_V_per_m2": -3.42, "asymmetry": 0.79, "Vzz_axis": "towards a neighbouring Al", "isotope": "27Al", "quadrupole_coupling_size_MHz": 12.1, "highest_NQR_line_MHz": 3.33}, "Al3": {"Vzz_1e21_V_per_m2": -2.26, "asymmetry": 0.48, "Vzz_axis": "at 15° to its shortest bond (to Al)", "isotope": "27Al", "quadrupole_coupling_size_MHz": 8.02, "highest_NQR_line_MHz": 2.31}}}, "structure": {"cell": {"a": 7.015, "b": 14.036, "c": 4.776, "beta": 132.47}, "sites": [["Pd", "4g", 0, 0.3407, 0], ["Zn", "2a", 0, 0, 0], ["Al", "4h", 0, 0.1001, 0.5], ["Al", "4i", 0.4366, 0, 0.6849], ["Al", "8j", 0.2487, 0.3196, 0.7534]], "relaxed_in": "r²SCAN", "starting_structure": "a calculated one from the Alexandria database"}, "ground_state": {"method": "r²SCAN", "program": "our DFT code", "energy_above_hull_meV_per_atom": 54, "magnetic_order": "none"}, "notes_on_the_results": {"notes": ["By Löwdin's projections, Al1's p orbital along the axis of Vzz holds 0.74 electrons, and the two across it 0.74 each on average; Al2's p orbital along the axis of Vzz holds 0.87 electrons, and the two across it 0.72 each on average; Al3's p orbital along the axis of Vzz holds 0.78 electrons, and the two across it 0.71 each on average. These counts move charge from anions to cations, so they compare only between sites with like neighbours, and to about 0.03 electron. In our tests an imbalance of under 0.2 electron followed the gradient poorly.", "At Pd and Zn, a coarser mesh of k-points may change the gradient by up to a quarter, or by 0.04 × 10²¹ V/m² where it is small."]}, "run_times": {"this_property": ["Our DFT code, r²SCAN single point with electric field gradients, 2 runs (11 atoms): 8 s (540 k-points) and 13 s (1,080 k-points) on 16 vCPUs (AMD EPYC).", "Our DFT code, r²SCAN single point (11 atoms, 540 k-points): 12 s on 16 vCPUs (AMD EPYC).", "Together these used 8.8 vCPU-minutes."]}}